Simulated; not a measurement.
{"film": "amorphous In–Ga oxide (In:Ga = 1:5)", "defect": "one added H", "series": "Added H atoms in amorphous In–Ga oxide (In:Ga = 1:5), from site to site", "method": "Plane-wave PAW DFT in our DFT code, at the one k-point (¼, ¼, ¼) and at the film's own fixed lattice. r²SCAN found the structures, with the middle of a smooth cutoff at 330 eV in the searches and then at 540 eV. HSE06, DD-PBE0 and HISS are single points at those structures, at 510 eV. DD-PBE0 has 1/ε∞ = 0.298 of exact exchange, by the film's calculated ε∞, and HISS is a double range-separated hybrid. An even number of electrons was relaxed without spin, and then tested for a lower magnetic state in r²SCAN, but in the hybrids only at saddles with a narrow gap. \"HSE06, relaxed\" is no single point, but has each structure converged again in HSE06. At each charge DFT relaxed starting structures about the site, and for a full shell that stayed there a learned potential proposed more. The lowest form at the site was taken, which needn't be the lowest in the cell. Where hops were searched, it then settled, step by step, into any lower minimum that it reaches with its electrons kept, either over less than 0.2 eV or, if that minimum is no hop away, by a way no higher than its lowest hop. Values are for the settled form unless they say otherwise. H was searched throughout one sphere, of radius 3.5 Å about an O, so its forms lie at different places. At +1 it's a hydroxyl. At −1 it was searched as H⁻ on metal, and separately as a hydroxyl beside two electrons that metals trap within 4.2 Å of the H, and a level takes the lower of those in each method unless it says otherwise. That second search mostly began by drawing two metals together as the O between them made way. It had no learned potential, hops or settling, so how fast its form arises is unknown, and charge 0 wasn't started from it. A formation energy has the Fermi level at the conduction edge, counts O from ½O₂ and H from ½H₂ at rest, and has Kumagai and Oba's correction for a charge's images. A level (q/q′) is the Fermi level at which those charges tie. Levels are counted from the same method's conduction edge in the perfect cell, with its atoms at rest, so a negative one is in the gap and a positive one in the band. That edge is at Γ, from a 2×2×2 mesh. Electrons that spread over more than a quarter of the atoms are the band's, and give no value. Atoms' shares and charges, lengths and harmonic wavenumbers are r²SCAN's. A free energy adds the ideal gas and three modes for each atom that comes or goes, and no other change in the film's vibrations or edges. To see whether the glass itself had relaxed, each full shell's form was undone, with any missing O put back in the best of up to 25 holes. A form one hop away wasn't, and may include such a gain. It's the end of one of the lowest few hops, and others may end lower. In, Ga and Zn count as bonded to O within 2.65, 2.35 and 2.5 Å, and to H within 2.45, 2.2 and 2.25. A bond to O is broken or made if it passes that by 0.15 Å on both sides. Coordinates are in Å from the O, the vacant site, the H or the middle of two H.", "film's_making": "The film is modelled by 8 cubic, periodic and stoichiometric cells of 180 atoms, with no surface and no hydrogen of their own. A learned potential cooled each from a melt, at 10 K/ps from 1,900 to 700 K, at no pressure. r²SCAN relaxed the cells to zero pressure, though a cube keeps a shear stress of about 1 GPa, and aged them: it put a vacancy (neutral, and +2) or a proton at each O, or a hydride beside each metal atom, relaxed, undid that and relaxed again, and kept any form that was over 0.04 eV lower with no O–O or metal–metal bond. A wider search can still find lower ones. A sputtered or ALD film isn't made so, and its structure may differ.", "known_errors": "At 34 sites r²SCAN's search was repeated with twice the effort and another seed. Of their 60 forms, 49 kept their energy within 0.05 eV. Seven came out lower, by up to 0.4 eV (about 30% of r²SCAN's gap), and four higher, by up to 0.75. Forms in five compositions were relaxed again in cells eight times as large, in r²SCAN at the lower cutoff and with no new search. Some bare vacancies then gave their electrons to the band, and fell by 0.4 to 1.5 eV (30% of r²SCAN's gap or more), so the small cell can hold forms that a film wouldn't. They were all three neutral ones whose filled level lay within 0.3 eV of the conduction edge, three of 13 from there to 0.7, and seven of nine at +1 within 0.6, but none of 13 deeper forms. With electrons kept at the defect, 39 levels moved by 0.05 eV (root mean square; 4% of that gap), and 81 formation energies by 0.06, but 20 others, in which more than five atoms move over 0.5 Å, by 0.18 (15%). At the same structures, 16 r²SCAN levels differed in VASP by 0.04 eV, and 40 formation energies by 0.07 (root mean squares; 3 and 5% of the gap). From each method's conduction edge, 29 levels lay on average 0.57 eV higher in r²SCAN than in the RPA with G₀W₀'s edge, and 0.40 higher in HSE06 (19 and 14% of G₀W₀'s gap). DD-PBE0's and HISS's differed from the RPA's by 2 and 5% of it (root mean squares), though their gaps are 17% wider. Those tests were made before the hydroxyl was searched at −1. With about twice the starts its energy stayed within 0.05 eV at 17 of 24 sites, fell at six, by up to 0.3 eV (about 25% of r²SCAN's gap), and rose at one, by 0.4. A site then also starts from the whole cell's other minima, which lowered about one in eight, by a median of 0.3 eV and up to 1.2. Others may be missed by as much. In cells eight times as large, 20 forms with two electrons trapped beside one H were relaxed again too. Five of the nine whose filled level lay over r²SCAN's conduction edge or within 0.3 eV of it gave them to the band, but none of 11 deeper ones. With their electrons kept, their levels moved by 0.05 eV (root mean square; 3% of r²SCAN's gap). With the hydroxyl, 13 r²SCAN levels differed in VASP by 0.02 eV (2% of the gap), and 11 lay on average 0.57 eV over the RPA's, HSE06's 0.36 over, DD-PBE0's 0.04 under and HISS's 0.06 over (19, 12, 1 and 2% of G₀W₀'s gap). The correction for images puts its whole charge at the H, which by a model of two point charges lowers its level by about 0.02 eV.", "lab_check": "We found no measured thermodynamic level or formation energy of this defect in an amorphous film, so those and their trends with composition are unchecked. r²SCAN and HSE06 make H a shallow donor in crystalline ZnO, In₂O₃ and β-Ga₂O₃, as H or muonium is observed to be, while DD-PBE0 and HISS put its (+1/−1) level 0.3 eV under β-Ga₂O₃'s conduction edge. In dense amorphous InGaZnO₄ each method makes the lowest H⁺ stabler than the lowest H⁻ up to the conduction edge, in all eight cells, and in HSE06 no neutral atom was stable at any of 58 sites, as measured carriers and muons imply. A hydroxyl beside two trapped electrons, which was searched after that check, is stabler than the cell's lowest H⁺ at the edge in one of them in DD-PBE0 and HISS, and in none in r²SCAN or HSE06. With no bar set, H⁻'s filled level there (at the 50 or so sites where it stood out from the valence band) was on average 27% shallower in HSE06 than a measured state that grows with H but may be OH's, and 3 to 6% deeper in HISS and DD-PBE0. Five of hydrogen's harmonic wavenumbers in crystalline ZnO and In₂O₃ were 5.3% from measured ones in r²SCAN (root mean square, with the stretches' anharmonicity taken out), which just misses our bar of 5%. HSE06's gap of amorphous InGaZnO₄ is 21% under measured ones, and DD-PBE0's and HISS's are 8 to 9% over.", "cell": {"atoms": "In12 Ga60 O108", "side_Å": 13.06, "film's_density_g/cm³": 5.5}, "site": "cell 4, site 140, an O that was chosen at random, apart from its cell's others", "cell's_gap_eV": {"r²SCAN": 2.01, "HSE06": 3.14, "DD-PBE0": 4.34, "HISS": 4.18, "HSE06, relaxed": 3.17}, "calculated_static_permittivity_in_the_correction": 11.8, "charges": [{"charge": "+1", "starting_structures": "59, of which 14 went to another place or bonding", "hydrogen_is": "a hydroxyl", "hydrogen": [{"nearest_O_Å": 0.989, "next_O_Å": 1.76, "between_those_O_Å": 2.72, "nearest_O's_metals": "Ga at 1.96 Å (5 O), In at 2.13 Å (6 O)", "Bader_charge_e": 0.63}], "from_the_chosen_site_Å": 3.13, "film's_change": {"furthest_move": "O by 1.38 Å", "move_over_0.5_Å": "4 O and 1 Ga", "bonds_broken": "1 In–O and 4 Ga–O", "bonds_made": "2 Ga–O"}, "atoms_within_3.5_Å_xyz": "H 0.00 0.00 0.00; O 0.19 -0.60 0.76; O -0.80 0.82 -1.33; Ga -1.24 -0.60 2.09; Ga -2.46 0.33 -0.84; O -2.42 0.40 1.00; In 2.22 -1.26 0.91; O 1.29 -2.84 -0.29; Ga -0.55 2.49 -1.92; O -0.33 0.68 3.19; O -2.51 -1.37 -1.67; O 2.50 0.52 2.12; O -1.29 -2.50 1.77; Ga -0.31 -3.31 0.45", "H's_wavenumbers_cm⁻¹": [3235, 1168, 722], "formation_energy_eV": {"r²SCAN": -0.37, "HSE06": -0.23, "DD-PBE0": 0.23, "HISS": -0.01, "HSE06, relaxed": -0.19}, "of_which_the_images'_correction_in_r²SCAN_eV": 0.09, "a_lower_form_one_hop_away": {"hop": "the proton moves to another O", "barrier_in_r²SCAN_eV": 0.41, "formation_energy_eV": {"r²SCAN": -0.61, "HSE06": -0.41, "DD-PBE0": 0.09, "HISS": 0.0, "HSE06, relaxed": -0.38}}, "to_add_for_a_free_energy_eV": {"for its H, against 0.05 bar of H₂": {"100 °C": 0.43}}}, {"charge": "0", "searched_without": "any start from the hydroxyl beside trapped electrons, which with one electron may be a form too, and the lowest", "starting_structures": "2, of which 2 gave electrons to the conduction band", "no_form": "r²SCAN found none here, and the hybrids weren't tried."}, {"charge": "−1", "searched_as": "H⁻ on metal", "starting_structures": "45, of which 11 went to another place or bonding and 2 gave electrons to the conduction band", "hydrogen_is": "H on metal", "hydrogen": [{"nearest_O_Å": 2.463, "its_metals": "Ga at 1.89 Å (5 O), In at 1.94 Å (6 O)", "Bader_charge_e": -0.46}], "from_the_chosen_site_Å": 3.39, "film's_change": {"furthest_move": "O by 1.16 Å", "move_over_0.5_Å": "5 O and 2 Ga", "bonds_broken": "3 Ga–O", "bonds_made": "3 Ga–O"}, "atoms_within_3.5_Å_xyz": "H 0.00 0.00 0.00; Ga -1.55 -0.36 1.01; In 1.57 -1.14 0.17; O -0.60 -2.05 1.23; O -0.84 0.90 2.27; O 0.53 -2.44 -1.26; O 2.33 0.71 1.52; O -2.85 0.71 0.06; O -1.42 1.09 -2.41; Ga 0.94 1.30 2.59; O 2.86 0.26 -1.04; Ga -1.08 -2.94 -0.40; O -2.68 -1.87 -0.22", "H's_wavenumbers_cm⁻¹": [1125, 986, 723], "highest_filled_Kohn–Sham_level_with_over_8%_on_H,_where_near_or_over_the_valence_edge_eV": {"r²SCAN": -1.96, "HSE06": -2.86, "DD-PBE0": -4.02, "HISS": -3.75, "HSE06, relaxed": -2.85}, "formation_energy_eV": {"r²SCAN": 0.85, "HSE06": 0.78, "DD-PBE0": 0.33, "HISS": 0.62, "HSE06, relaxed": 0.75}, "of_which_the_images'_correction_in_r²SCAN_eV": 0.07, "a_lower_form_one_hop_away": {"hop": "H moves among the metals", "barrier_in_r²SCAN_eV": 0.41, "formation_energy_eV": {"r²SCAN": 0.83, "HSE06": 0.7, "DD-PBE0": 0.2, "HISS": 0.32, "HSE06, relaxed": 0.67}}}, {"charge": "−1", "searched_as": "a hydroxyl beside two trapped electrons", "starting_structures": "88, of which 5 gave electrons to the conduction band, 26 went to another place or bonding and 3 trapped their charge elsewhere in the film", "hydrogen_is": "a hydroxyl", "hydrogen": [{"nearest_O_Å": 0.964, "next_O_Å": 2.7, "between_those_O_Å": 2.89, "nearest_O's_metals": "Ga at 1.98 Å (6 O), In at 2.23 Å (7 O)", "Bader_charge_e": 0.56}], "trapped_electrons": {"of_the_highest_filled_level": "Ga with 3 O has 20% (and gains 0.65 e), Ga with 3 O has 17% (and gains 0.56 e)", "closest_of_those_metals": "Ga–Ga at 2.47 Å, against 3.07 in the perfect film"}, "from_the_chosen_site_Å": 3.39, "film's_change": {"furthest_move": "O by 2.56 Å", "move_over_0.5_Å": "4 O", "bonds_broken": "2 Ga–O", "bonds_made": "1 In–O and 2 Ga–O"}, "atoms_within_3.5_Å_xyz": "H 0.00 0.00 0.00; O 0.16 0.07 0.95; Ga -1.33 -0.41 2.16; In 1.87 -1.25 1.45; O 0.85 -2.56 -0.02; Ga -2.62 0.71 -0.71; O -2.62 0.68 1.18; Ga -1.09 2.45 -1.57; O -0.58 -0.38 -3.03; O 3.11 0.11 0.17; O -0.22 -2.05 2.45; Ga -0.75 -3.01 0.86; O -2.34 -1.95 1.06; O -2.91 -1.02 -1.46; O 2.42 0.33 -2.41; Ga 0.81 0.71 -3.26", "H's_wavenumbers_cm⁻¹": [3765, 843, 484], "trapped_electrons'_Kohn–Sham_level_eV": {"r²SCAN": -1.35, "HSE06": -2.12, "DD-PBE0": -3.21, "HISS": -2.84, "HSE06, relaxed": -2.13}, "formation_energy_eV": {"r²SCAN": 0.35, "HSE06": 0.2, "DD-PBE0": -0.24, "HISS": 0.01, "HSE06, relaxed": 0.18}, "of_which_the_images'_correction_in_r²SCAN_eV": 0.08, "to_add_for_a_free_energy_eV": {"for its H, against 0.05 bar of H₂": {"100 °C": 0.43}}, "relaxed_at_+1,_in_r²SCAN_at_the_lower_cutoff": {"over_the_form_given_at_+1_eV": 0.81, "film's_furthest_atom_from_its_first_place_Å": 2.55}}], "level_(+1/−1)_from_the_conduction_edge_eV": {"r²SCAN": 0.36, "HSE06": 0.22, "DD-PBE0": -0.24, "HISS": 0.01, "HSE06, relaxed": 0.18}, "that_level_with_each_form_at_−1_eV": {"searched as H⁻ on metal": {"r²SCAN": 0.61, "HSE06": 0.51, "DD-PBE0": 0.05, "HISS": 0.31, "HSE06, relaxed": 0.47}, "searched as a hydroxyl beside two trapped electrons": {"r²SCAN": 0.36, "HSE06": 0.22, "DD-PBE0": -0.24, "HISS": 0.01, "HSE06, relaxed": 0.18}}, "that_level_with_the_lower_forms_one_hop_away_eV": {"r²SCAN": 0.48, "HSE06": 0.31, "DD-PBE0": -0.17, "HISS": 0.0, "HSE06, relaxed": 0.28}, "stable_charge_at_the_conduction_edge,_before_any_hop": {"r²SCAN": "+1", "HSE06": "+1", "DD-PBE0": "−1", "HISS": "+1", "HSE06, relaxed": "+1"}, "those_methods_agree_on_it": false, "notes": ["At charge +1, the film doesn't go back once the defect is undone, but in r²SCAN stays 0.11 eV over where it began.", "In the second form at −1, the film doesn't go back once the defect is undone, but in r²SCAN stays 1.00 eV over where it began."], "note_on_the_runs": "A run of rough relaxations has up to four, with the time of all and the steps of the longest.", "run_times": ["rough r²SCAN relaxations of a search, in our DFT code, 58 runs (180 to 181 atoms): 85 to 2,399 s each on 4 vCPUs (AMD EPYC, Intel Xeon).", "relaxations with a learned potential, and not DFT, 2 runs (181 atoms): 6 to 7 s each on one shared H100.", "r²SCAN relaxation and single point, in our DFT code, 6 runs (180 to 181 atoms): 172 to 735 s each on 8 vCPUs (AMD EPYC, Intel Xeon).", "single points in HSE06, DD-PBE0, HISS, with the search for lower states, in our DFT code, 3 runs (181 atoms): 42 to 49 s each on one H100.", "HSE06 relaxation and single point, in our DFT code, 3 runs (181 atoms): 26 to 31 s each on one H100.", "r²SCAN force constants by finite differences, in our DFT code, 3 runs (181 atoms): 250 to 1,319 s each on 8 vCPUs (Intel Xeon).", "the molecule H₂ in each method, in our DFT code (2 atoms): 52 s on one H200.", "rough r²SCAN relaxations of a search, in our DFT code (180 atoms): 13 s on one H200.", "r²SCAN relaxation and single point, in our DFT code (180 atoms): 11 s on one H200.", "single points in HSE06, DD-PBE0, HISS, with the search for lower states, in our DFT code (180 atoms): 37 s on one H200.", "HSE06 relaxation and single point, in our DFT code (180 atoms): 20 s on one H200.", "single points in r²SCAN, HSE06, DD-PBE0, HISS, with the search for lower states, in our DFT code (180 atoms): 137 s on one H200.", "single points in HSE06, with the search for lower states, in our DFT code (180 atoms): 36 s on one H200."]}